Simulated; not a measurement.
{"formula": "Fe2IrGa", "space_group": "F-43m", "property": "orbital make-up of the electronic states", "method": {"name": "r²SCAN, with Löwdin's projections of the states", "program": "our DFT code", "known_error": "In our tests on 61 crystals, our DFT code and VASP agreed within 0.05 eV on a centre and 1 point on a share nine times in ten, but another choice of orbitals often changes a share by 10 to 60% of itself, and typically moves a centre by 0.1 eV, or by 0.3 for an early metal's d and 0.7 for a metal's p."}, "notes": ["Our DFT code projects the states on free atoms' orbitals, made orthogonal by Löwdin's method, and our own script averages over energy, so counts and shares are approximate.", "A shell's centre is the mean energy of the middle 80% of its filled states, over all its element's atoms, and its marks are the means around their 10% and 90% points. Its count includes its share of the bonds, so a formally empty shell has one too.", "Energies are from the Fermi level, and states are counted down to −12 eV, or −17 for Ga 4s and Ga 4p. A shell may have gaps between its marks, so its centre is a mean and needn't be a level. Weight in a distant band can pull a mark far out, and the centre too.", "Densities of states are of both spins, and are converged to about 5%, except beside narrow peaks and in dips. Those at the Fermi level are averaged over about 0.1 eV, so beside a steep edge they take in its tail.", "The rest of the states lies in shells that aren't named, such as most elements' outer s, or in no orbital, as between the atoms. Most metals' empty p shells aren't projected on, so their neighbours' counts and shares take in part of that weight.", "These states are calculated without spin–orbit coupling, which would split Ir 5d.", "The remaining notes are on the crystal's structure and ground state.", "r²SCAN puts the magnetic metals Cr, Fe and Co too low in energy beside many of their compounds, so one that has been made can seem unstable, most of all where that element is among its competing phases.", "r²SCAN can give a metal moments that are too large, or that the real one lacks, and can choose the wrong order."], "values": {"filled_shells": {"Fe 3d": {"electrons_per_atom": 6.7, "centre_eV": -2.79, "lower_mark_eV": -5.0, "upper_mark_eV": -0.7}, "Ir 5d": {"electrons_per_atom": 8.1, "centre_eV": -3.38, "lower_mark_eV": -5.6, "upper_mark_eV": -1.2}, "Ga 4s": {"electrons_per_atom": 1.2, "centre_eV": -7.97, "lower_mark_eV": -9.9, "upper_mark_eV": -3.2}, "Ga 4p": {"electrons_per_atom": 2.7, "centre_eV": -4.32, "lower_mark_eV": -7.1, "upper_mark_eV": -1.4}}, "states_at_the_fermi_level_per_eV_per_atom": 0.63, "mean_states_per_eV_per_atom_in_ranges_from_the_fermi_level": {"−1.5 to 0 eV": 0.8, "−0.3 to 0 eV": 0.6, "0 to 0.3 eV": 0.59, "0 to 1.5 eV": 0.51}, "shares_at_the_fermi_level_percent": {"Fe 3d": 62, "Ir 5d": 21, "Ga 4p": 7, "Ga 4s": 1, "the rest": 9}, "states_at_the_fermi_level_per_eV_per_atom_of_its_element": {"Fe 3d": 0.78, "Ir 5d": 0.52, "Ga 4s": 0.026, "Ga 4p": 0.18}}, "structure": {"cell": {"a": 5.919}, "sites": [["Fe", "4a", 0, 0, 0], ["Fe", "4c", 0.25, 0.25, 0.25], ["Ir", "4b", 0.5, 0.5, 0.5], ["Ga", "4d", 0.75, 0.75, 0.75]], "relaxed_in": "r²SCAN", "starting_structure": "a calculated one from the Open Quantum Materials Database"}, "ground_state": {"method": "r²SCAN", "program": "our DFT code", "energy_above_hull_meV_per_atom": 22, "magnetic_order": "ferromagnetic"}, "notes_on_the_results": {"notes": ["Within 1.5 eV of the Fermi level the density of states, per eV and atom and averaged over about 0.1 eV, is highest (1.74) at the lower end of that range. Within 1.5 eV of the Fermi level it is lowest (0.22) at +0.75 eV."]}, "run_times": {"this_property": ["Our DFT code, r²SCAN single point with density of states (4 atoms, 10×10×10 k-mesh, 19×19×19 k-mesh for the density of states, spin-polarised): 34 s on 4 vCPUs (AMD EPYC)."]}}